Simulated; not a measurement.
{"material": "Nb₅Si₃ on GaAs(001)", "family": "metallic compounds on III–V and II–VI semiconductors", "design": {"semiconductor": "GaAs", "face": "(001)", "contact": "Nb5Si3"}, "name": "Nb₅Si₃ on GaAs(001)", "semiconductor": "GaAs", "semiconductor_face": "(001)", "contact": "Nb5Si3", "contact_structure": "relaxed from COD 1528784", "contact_space_group": "I4/mcm", "spin": "none, so any magnetic order is left out", "terminating_element": null, "segregated_element": null, "method": "Periodic cells of alternating semiconductor and contact, each with two interfaces and its own orientation of the contact, which takes the strain. The learned potential PET-MAD chose each cell's endings and arrangement. Our DFT code then relaxed all but the semiconductor's middle in r²SCAN (PAW, 480 eV). A barrier joins r²SCAN's Fermi level to the bulk's HSE06 band edges through the electrostatic potential in that middle, with spin–orbit coupling in the valence edge. It and the interface energy are means of the cell's two interfaces. The interface energy is against the bulk semiconductor and the strained contact, whose strain energy is the learned potential's, at the chemical potentials given, which are in the middle of any range that is left free, and against the pure element for any added atoms. That with no reservoir has each cell at the potentials that favour it least, of those that the two crystals allow. A relaxation has settled once its forces are under 0.12 eV/Å and the next step promises under 0.03 eV, or once they are under 0.35 eV/Å and two steps have gained under 0.03 eV.", "check_against_measurements": {"summary": "This method failed its comparison with measurements on such contacts. Against 47 published barriers of cleanly laid contacts on III–V crystals, nearly all pure metals and two on an antimony-covered face, it was 0.30 eV off (root mean square), and 0.19 eV too low on average. The difference between two contacts on one crystal was 0.22 eV off, which is worse than the 0.17 eV of predicting none, though the difference between two semiconductors under one metal did beat that. These compounds, the ordered alloys and interface energies are unchecked. So these values are this method's, and aren't known to be a real contact's.", "properties": {}}, "notes": ["with one cell, the barrier is that of the arrangement found, and another search could give a different one", "arsenic's chemical potential is against its layers as r²SCAN relaxed them, which lie much further apart than in grey arsenic", "every interface is clean and at 0 K; the search lets the outer 3 to 4 Å of each crystal mix, which for a reactive metal can take up most or all of the contact, as that may be only 11 Å thick", "the search is short and can miss the lowest arrangement, and the barriers have no image lowering or band bending", "the k-mesh is shifted to leave out the zone's centre, so states at a band's very edge aren't sampled; a negative barrier means that the Fermi level lies in the band, and its size is rough", "VASP supplied the band edges' small steps from the k-mesh to the true extrema, and the spin–orbit shift"], "caution": "Some of these results are doubtful; see the notes after them.", "electron_barrier_eV": 0.17, "hole_barrier_eV": 1.06, "hse06_band_gap_eV": 1.23, "interface_energy_J_per_m2": 1.14, "interface_energy_with_no_reservoir_J_per_m2": 2.12, "values_are": "means over the cells", "cells_without_a_result": 0, "barrier_standard_error_eV": 0.14, "barrier_standard_error_is": "from the 0.14 eV by which such a contact's cells usually scatter", "chemical_potentials_against_the_elements_eV": {"Ga": -0.45, "As": -0.45, "Nb": -0.59, "Si": -0.98}, "cells": [{"contact_face": "(001)", "contact_strains_percent": [-3.7, -3.7], "area_angstrom2": 80.4, "formula": "As47Ga40Nb58Si28", "electron_barrier_eV": 0.17, "hole_barrier_eV": 1.06, "interface_energy_J_per_m2": 1.14, "k_mesh": [4, 4, 1], "largest_force_eV_per_angstrom": 0.098, "relaxation_settled": true, "thickest_mixed_layer_angstrom": 0.4, "contact_atoms": 86, "contact_atoms_over_3.6_angstrom_from_the_semiconductors": 64, "structure_from_the_learned_potential": {"lattice_angstrom": [[4.01, 8.019, 0.0], [-8.019, 4.01, 0.0], [-4.009, -1.995, 41.324]], "species": ["Nb", "Nb", "Nb", "Nb", "Nb", "Nb", "Nb", "Nb", "Si", "Si", "Si", "Si", "Nb", "Nb", "Nb", "Nb", "Nb", "Nb", "Nb", "Nb", "As", "As", "Nb", "As", "As", "As", "As", "Ga", "Ga", "Ga", "Ga", "Ga", "As", "As", "As", "As", "As", "Ga", "Ga", "Ga", "Ga", "Ga", "As", "As", "As", "As", "As", "Ga", "Ga", "Ga", "Ga", "Ga", "As", "As", "As", "As", "As", "Ga", "Ga", "Ga", "Ga", "Ga", "As", "As", "As", "As", "As", "Ga", "Ga", "Ga", "Ga", "Ga", "As", "As", "As", "As", "As", "Ga", "Ga", "Ga", "Ga", "Ga", "As", "As", "As", "As", "As", "Ga", "Ga", "Ga", "Ga", "Ga", "As", "As", "As", "As", "As", "Ga", "Ga", "Ga", "Ga", "Ga", "As", "As", "As", "As", "Nb", "As", "As", "Nb", "Nb", "Nb", "Nb", "Nb", "Nb", "Nb", "Nb", "Si", "Si", "Si", "Si", "Nb", "Nb", "Nb", "Nb", "Nb", "Nb", "Nb", "Nb", "Nb", "Nb", "Nb", "Nb", "Si", "Si", "Si", "Si", "Si", "Si", "Si", "Si", "Nb", "Nb", "Nb", "Nb", "Nb", "Nb", "Nb", "Nb", "Si", "Si", "Si", "Si", "Nb", "Nb", "Nb", "Nb", "Nb", "Nb", "Nb", "Nb", "Nb", "Nb", "Nb", "Nb", "Si", "Si", "Si", "Si", "Si", "Si", "Si", "Si"], "cartesian_positions_angstrom": [[-1.686, 8.336, -15.79], [-2.326, 3.676, -15.791], [1.686, 8.335, -15.771], [-5.698, 3.675, -15.768], [-4.37, 6.335, -15.745], [0.357, 5.676, -15.741], [-4.353, 9.665, -15.723], [0.343, 2.348, -15.723], [-0.001, 10.016, -14.698], [-4.01, 12.021, -14.615], [-2.007, 6.006, -14.515], [-6.015, 8.012, -14.427], [-0.298, 7.754, -13.344], [-3.705, 4.254, -13.343], [-0.346, 4.308, -13.344], [-3.666, 7.703, -13.341], [-1.72, 1.667, -13.311], [-2.291, 10.348, -13.308], [-6.316, 5.654, -13.267], [2.31, 6.361, -13.264], [-4.008, 12.021, -11.987], [0.002, 10.01, -11.754], [-6.014, 8.012, -11.51], [0.097, 6.068, -11.412], [-4.101, 5.938, -11.41], [-3.806, 9.353, -11.375], [-0.196, 2.654, -11.372], [-2.002, 6.008, -10.014], [-2.199, 2.05, -9.978], [-1.807, 9.965, -9.976], [2.038, 6.094, -9.844], [-6.044, 5.926, -9.841], [-1.954, 7.981, -8.558], [-2.056, 4.035, -8.557], [2.026, 8.091, -8.539], [-6.035, 3.924, -8.539], [-6.015, 8.012, -8.468], [-3.954, 8.026, -7.108], [-0.057, 3.999, -7.108], [0.012, 7.999, -7.086], [-4.023, 4.026, -7.085], [4.011, 8.017, -7.078], [-4.009, 2.002, -5.695], [-4.01, 6.026, -5.688], [-4.01, 10.019, -5.688], [0.001, 2.004, -5.689], [0.0, 5.998, -5.689], [2.005, 6.015, -4.253], [-2.005, 2.005, -4.253], [-2.005, 6.015, -4.253], [-2.005, 10.024, -4.253], [-6.015, 6.015, -4.253], [2.005, 8.019, -2.835], [-2.005, 4.01, -2.835], [-2.005, 8.019, -2.835], [-6.015, 4.01, -2.835], [2.005, 4.01, -2.835], [-4.01, 8.019, -1.418], [4.01, 8.019, -1.418], [0.0, 4.01, -1.418], [0.0, 8.019, -1.418], [-4.01, 4.01, -1.418], [-4.01, 10.024, 0.0], [0.0, 2.005, 0.0], [0.0, 6.015, 0.0], [-4.01, 2.005, 0.0], [-4.01, 6.015, 0.0], [-2.005, 6.015, 1.418], [-2.005, 10.024, 1.418], [-6.015, 6.015, 1.418], [2.005, 6.015, 1.418], [-2.005, 2.005, 1.418], [-2.005, 8.019, 2.835], [-6.015, 4.01, 2.835], [2.005, 4.01, 2.835], [2.005, 8.019, 2.835], [-2.005, 4.01, 2.835], [0.0, 4.01, 4.253], [0.0, 8.019, 4.253], [-4.01, 4.01, 4.253], [-4.01, 8.019, 4.253], [0.0, 0.0, 4.253], [-0.0, 6.015, 5.694], [-4.012, 2.005, 5.688], [-4.025, 6.014, 5.69], [-3.997, 10.024, 5.687], [0.003, 2.004, 5.688], [-2.004, 2.01, 7.075], [2.022, 6.03, 7.086], [-2.023, 6.009, 7.086], [-1.998, 9.97, 7.106], [-6.024, 6.074, 7.11], [-6.011, 4.01, 8.471], [1.927, 8.045, 8.537], [-1.921, 3.992, 8.538], [-5.984, 8.072, 8.559], [-2.04, 7.973, 8.559], [3.928, 8.046, 9.838], [-3.92, 3.986, 9.842], [-0.052, 7.827, 9.971], [0.055, 4.211, 9.981], [-4.014, 8.025, 10.018], [0.661, 2.204, 11.37], [-0.66, 9.82, 11.378], [-4.081, 10.124, 11.41], [-3.942, 5.926, 11.411], [-6.01, 4.01, 11.512], [-0.002, 6.021, 11.752], [-2.007, 2.01, 11.979], [-0.357, 0.31, 13.264], [-3.658, 3.706, 13.263], [-0.328, 3.73, 13.311], [0.33, 8.304, 13.316], [-5.709, 6.36, 13.342], [-2.314, 9.683, 13.342], [2.255, 5.72, 13.346], [-2.262, 6.312, 13.348], [-6.018, 4.012, 14.422], [-4.011, 8.023, 14.512], [-2.006, 2.01, 14.614], [-0.001, 6.018, 14.698], [0.352, 1.664, 15.721], [-4.364, 2.351, 15.724], [-4.34, 5.661, 15.74], [-3.683, 10.385, 15.742], [-1.682, 4.333, 15.771], [1.679, 7.705, 15.769], [-1.681, 7.702, 15.79], [1.677, 4.334, 15.792], [-2.008, 2.006, 17.596], [-4.013, 8.021, 17.593], [-6.017, 4.009, 17.6], [-0.003, 6.015, 17.588], [-3.534, 3.974, 17.594], [2.494, 5.993, 17.601], [3.528, 8.06, 17.594], [-2.502, 6.041, 17.601], [-0.029, 3.516, 17.601], [-2.042, 9.549, 17.593], [0.024, 8.516, 17.602], [-5.982, 6.491, 17.592], [-4.354, 2.335, 19.428], [1.668, 4.337, 19.416], [-1.681, 4.348, 19.42], [-3.685, 10.368, 19.427], [1.679, 7.687, 19.42], [-4.337, 5.678, 19.427], [0.34, 1.679, 19.43], [-1.672, 7.695, 19.419], [-6.016, 4.014, 20.666], [-0.001, 6.018, 20.657], [-2.006, 2.009, 20.652], [-4.011, 8.023, 20.667], [-3.67, 3.685, 21.899], [2.339, 5.69, 21.902], [-2.332, 9.692, 21.908], [-0.327, 3.672, 21.895], [-5.69, 6.353, 21.908], [0.326, 8.363, 21.896], [-0.343, 0.329, 21.901], [-2.342, 6.343, 21.905], [-6.017, 4.01, 23.731], [-0.003, 6.014, 23.722], [-2.006, 2.004, 23.718], [-4.011, 8.019, 23.735], [0.474, 1.971, 23.733], [-1.512, 7.993, 23.724], [-0.479, 10.06, 23.734], [1.507, 4.038, 23.724], [-4.035, 5.523, 23.726], [1.965, 7.54, 23.73], [-3.988, 10.516, 23.726], [-1.968, 4.488, 23.731]]}, "structure_relaxed_in_r2scan": {"lattice_angstrom": [[4.01, 8.019, 0.0], [-8.019, 4.01, 0.0], [-4.012, -1.997, 41.288]], "species": ["Nb", "Nb", "Nb", "Nb", "Nb", "Nb", "Nb", "Nb", "Si", "Si", "Si", "Si", "Nb", "Nb", "Nb", "Nb", "Nb", "Nb", "Nb", "Nb", "As", "As", "Nb", "As", "As", "As", "As", "Ga", "Ga", "Ga", "Ga", "Ga", "As", "As", "As", "As", "As", "Ga", "Ga", "Ga", "Ga", "Ga", "As", "As", "As", "As", "As", "Ga", "Ga", "Ga", "Ga", "Ga", "As", "As", "As", "As", "As", "Ga", "Ga", "Ga", "Ga", "Ga", "As", "As", "As", "As", "As", "Ga", "Ga", "Ga", "Ga", "Ga", "As", "As", "As", "As", "As", "Ga", "Ga", "Ga", "Ga", "Ga", "As", "As", "As", "As", "As", "Ga", "Ga", "Ga", "Ga", "Ga", "As", "As", "As", "As", "As", "Ga", "Ga", "Ga", "Ga", "Ga", "As", "As", "As", "As", "Nb", "As", "As", "Nb", "Nb", "Nb", "Nb", "Nb", "Nb", "Nb", "Nb", "Si", "Si", "Si", "Si", "Nb", "Nb", "Nb", "Nb", "Nb", "Nb", "Nb", "Nb", "Nb", "Nb", "Nb", "Nb", "Si", "Si", "Si", "Si", "Si", "Si", "Si", "Si", "Nb", "Nb", "Nb", "Nb", "Nb", "Nb", "Nb", "Nb", "Si", "Si", "Si", "Si", "Nb", "Nb", "Nb", "Nb", "Nb", "Nb", "Nb", "Nb", "Nb", "Nb", "Nb", "Nb", "Si", "Si", "Si", "Si", "Si", "Si", "Si", "Si"], "cartesian_positions_angstrom": [[-1.688, 8.339, -15.747], [-2.319, 3.678, -15.748], [1.693, 8.336, -15.746], [-5.7, 3.68, -15.746], [-4.35, 6.339, -15.723], [0.343, 5.677, -15.723], [-4.36, 9.674, -15.717], [0.353, 2.343, -15.717], [0.002, 10.018, -14.72], [-4.008, 12.023, -14.6], [-2.003, 6.008, -14.477], [-6.013, 8.013, -14.457], [-0.221, 7.753, -13.397], [-3.785, 4.264, -13.396], [-0.318, 4.312, -13.316], [-3.689, 7.704, -13.317], [-1.706, 1.659, -13.324], [-2.301, 10.359, -13.324], [-6.366, 5.667, -13.205], [2.358, 6.349, -13.205], [-4.009, 12.023, -11.893], [0.001, 10.018, -11.83], [-6.014, 8.014, -11.492], [0.006, 6.119, -11.395], [-4.016, 5.898, -11.395], [-3.739, 9.319, -11.33], [-0.268, 2.696, -11.329], [-2.005, 6.01, -9.935], [-2.25, 2.051, -9.962], [-1.759, 9.969, -9.963], [1.998, 6.155, -9.912], [-6.008, 5.865, -9.911], [-1.945, 8.0, -8.497], [-2.064, 4.022, -8.497], [2.026, 8.088, -8.502], [-6.036, 3.933, -8.501], [-6.014, 8.016, -8.543], [-3.987, 8.033, -7.132], [-0.023, 3.992, -7.132], [0.017, 7.99, -7.061], [-4.027, 4.034, -7.061], [4.009, 8.017, -7.063], [-4.01, 2.003, -5.67], [-4.017, 6.044, -5.671], [-4.015, 10.013, -5.673], [0.005, 2.012, -5.673], [0.007, 5.981, -5.671], [2.005, 6.015, -4.253], [-2.005, 2.005, -4.253], [-2.005, 6.015, -4.253], [-2.005, 10.024, -4.253], [-6.015, 6.015, -4.253], [2.005, 8.019, -2.835], [-2.005, 4.01, -2.835], [-2.005, 8.019, -2.835], [-6.015, 4.01, -2.835], [2.005, 4.01, -2.835], [-4.01, 8.019, -1.418], [4.01, 8.019, -1.418], [0.0, 4.01, -1.418], [0.0, 8.019, -1.418], [-4.01, 4.01, -1.418], [-4.01, 10.024, 0.0], [0.0, 2.005, 0.0], [0.0, 6.015, 0.0], [-4.01, 2.005, 0.0], [-4.01, 6.015, 0.0], [-2.005, 6.015, 1.418], [-2.005, 10.024, 1.418], [-6.015, 6.015, 1.418], [2.005, 6.015, 1.418], [-2.005, 2.005, 1.418], [-2.005, 8.019, 2.835], [-6.015, 4.01, 2.835], [2.005, 4.01, 2.835], [2.005, 8.019, 2.835], [-2.005, 4.01, 2.835], [0.0, 4.01, 4.253], [0.0, 8.019, 4.253], [-4.01, 4.01, 4.253], [-4.01, 8.019, 4.253], [0.0, 0.0, 4.253], [-0.001, 6.015, 5.672], [-4.019, 2.01, 5.675], [-4.041, 6.007, 5.672], [-3.98, 10.032, 5.672], [0.009, 2.0, 5.675], [-2.005, 2.005, 7.066], [2.031, 6.032, 7.065], [-2.032, 5.999, 7.065], [-1.991, 10.003, 7.134], [-6.029, 6.037, 7.136], [-6.014, 4.01, 8.549], [1.934, 8.042, 8.507], [-1.935, 3.989, 8.506], [-5.998, 8.078, 8.501], [-2.024, 7.962, 8.5], [3.867, 8.014, 9.918], [-3.865, 4.018, 9.921], [-0.053, 7.774, 9.964], [0.05, 4.254, 9.966], [-4.011, 8.022, 9.942], [0.696, 2.274, 11.337], [-0.699, 9.751, 11.34], [-4.119, 10.033, 11.405], [-3.902, 6.01, 11.405], [-6.014, 4.009, 11.504], [-0.001, 6.016, 11.83], [-2.007, 2.005, 11.911], [-0.34, 0.347, 13.22], [-3.671, 3.666, 13.22], [-0.341, 3.718, 13.337], [0.34, 8.313, 13.338], [-5.712, 6.333, 13.327], [-2.311, 9.707, 13.328], [2.259, 5.791, 13.401], [-2.26, 6.241, 13.4], [-6.015, 4.011, 14.471], [-4.011, 8.02, 14.483], [-2.006, 2.006, 14.61], [-0.001, 6.016, 14.733], [0.344, 1.654, 15.727], [-4.356, 2.358, 15.727], [-4.342, 5.676, 15.735], [-3.68, 10.365, 15.735], [-1.684, 4.324, 15.757], [1.681, 7.707, 15.757], [-1.682, 7.707, 15.76], [1.68, 4.324, 15.76], [-2.006, 2.006, 17.576], [-4.011, 8.021, 17.581], [-6.016, 4.011, 17.588], [-0.001, 6.016, 17.61], [-3.532, 3.977, 17.587], [2.491, 5.983, 17.588], [3.53, 8.055, 17.587], [-2.494, 6.049, 17.588], [-0.03, 3.517, 17.59], [-2.042, 9.549, 17.583], [0.028, 8.515, 17.591], [-5.98, 6.492, 17.583], [-4.351, 2.332, 19.426], [1.672, 4.333, 19.42], [-1.685, 4.344, 19.419], [-3.685, 10.365, 19.424], [1.683, 7.688, 19.419], [-4.337, 5.676, 19.424], [0.339, 1.68, 19.426], [-1.674, 7.699, 19.421], [-6.016, 4.011, 20.652], [-0.001, 6.016, 20.633], [-2.006, 2.006, 20.65], [-4.011, 8.021, 20.666], [-3.67, 3.684, 21.876], [2.335, 5.694, 21.883], [-2.328, 9.692, 21.882], [-0.324, 3.673, 21.87], [-5.694, 6.35, 21.882], [0.321, 8.359, 21.87], [-0.342, 0.328, 21.876], [-2.338, 6.338, 21.883], [-6.016, 4.011, 23.715], [-0.001, 6.016, 23.735], [-2.006, 2.006, 23.706], [-4.011, 8.021, 23.695], [0.476, 1.97, 23.719], [-1.513, 7.993, 23.709], [-0.478, 10.062, 23.718], [1.51, 4.039, 23.709], [-4.042, 5.527, 23.711], [1.967, 7.544, 23.711], [-3.98, 10.515, 23.711], [-1.97, 4.487, 23.711]]}}], "notes_on_the_results": {"notes": ["in cell 1 the two interfaces together are rich in the semiconductor's anions, as the search could choose among a face's endings and add atoms; a real contact with fewer to draw on could have another barrier", "at electron barriers under 0.23 eV the Fermi level is inside r²SCAN's own conduction band, whose electrons may hold the barrier up", "the search could add or remove atoms at the chemical potentials given, as if from a reservoir, and the interface energy includes what that gained; had the two crystals been their only source, with pure elements left over, the same cells would give 2.12 J/m², or less if those elements reacted in turn", "the calculated gap is 0.2 to 0.4 eV narrower than the measured one"]}, "run_times": ["structure search with the learned potential PET-MAD (173 atoms): 1,050 s on 16 vCPUs (AMD EPYC).", "r²SCAN relaxation in our DFT code (173 atoms): 411 s on 16 vCPUs (Intel Xeon).", "r²SCAN single point in our DFT code (173 atoms): 445 s on 60 vCPUs (AMD EPYC)."]}